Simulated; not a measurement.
{"formula": "C4H14F5InN2", "space_group": "Ibam", "property": "band gap under pressure", "method": {"name": "r²SCAN+rVV10, from cells of slightly less and more volume with the shape and atoms relaxed, at 0 K", "program": "dft", "known_error": "In our tests of r²SCAN on nine mostly stiff crystals without moments, the gap's dE/d ln V was on average 1.0 eV from the measured one and its dE/dP 7 meV per GPa, though a soft crystal's error per GPa can be many times that."}, "notes": ["Its molecules, chains or layers are only weakly bound to one another, so the modulus, and any slope per GPa, is rough.", "The remaining notes are on the crystal's structure and ground state.", "The gap in r²SCAN+rVV10 is typically 20 to 30% too narrow, by our tests."], "caution": "Some of these results are doubtful; see the notes after them.", "values": {"gap_slope_with_pressure_meV_per_GPa": -13.1, "gap_slope_with_log_volume_eV": 0.38, "least_direct_gap_slope_with_log_volume_eV": 0.11, "hydrostatic_bulk_modulus_GPa": 29.0}, "structure": {"cell": {"a": 9.047, "b": 11.258, "c": 8.484}, "sites": [["N", "8j", 0.2136, 0.2832, 0], ["H", "8j", 0.205, 0.1929, 0], ["H", "16k", 0.0065, 0.3044, 0.1047], ["H", "16k", 0.1392, 0.4999, 0.1037], ["H", "16k", 0.2302, 0.1896, 0.3991], ["In", "4a", 0, 0, 0.25], ["C", "8j", 0.0641, 0.337, 0], ["C", "8j", 0.0761, 0.4713, 0], ["F", "4c", 0, 0, 0], ["F", "16k", 0.1604, 0.1296, 0.2414]], "relaxed_in": "r²SCAN+rVV10", "starting_structure": "a measured one from the Crystallography Open Database"}, "ground_state": {"method": "r²SCAN+rVV10", "program": "dft", "energy_above_hull_meV_per_atom": 51, "band_gap_eV": 6.26, "magnetic_order": "none"}, "notes_on_the_results": {"notes": ["With 2% less and more volume (steps of 0.02 in ln V), and the shape and atoms relaxed, the pressure changes by +0.61 and −0.55 GPa, which is a bulk modulus of 29.0 GPa. Each 1% of volume changes a by 0.75%, b by 0.19% and c by 0.06%.", "The r²SCAN+rVV10 gap changes by −9 meV when squeezed and by +6 meV when stretched, so dE/d ln V is 0.38 eV and dE/dP is −13.1 meV per GPa.", "The least direct gap changes by −3 meV when squeezed and by +1 meV when stretched, so its dE/d ln V is 0.11 eV and its dE/dP is −3.6 meV per GPa. The two sides differ, so that slope is rough.", "A slope of under 1 eV in the volume is within the method's error, so even its sign is unsure."]}, "run_times": {"this_property": ["r²SCAN+rVV10 relaxation in a fixed cell, 6 runs (52 atoms, 96 k-points): from 13 s (1 step) to 31 s (7 steps) on 16 vCPUs (AMD EPYC), summing to 2.2 min.", "r²SCAN+rVV10 single point with band energies, 3 runs (52 atoms, 3×3×3 k-mesh): from 8 s (bands at 22 k-points) to 9 s (bands at 23 k-points) on 16 vCPUs (AMD EPYC), summing to 25 s.", "Together these used 42 vCPU-minutes."]}}